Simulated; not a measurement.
{"formula": "SrCuAs2O7", "space_group": "P2_1/c", "property": "magnetic ground state among collinear orders", "method": {"name": "r²SCAN+U (U = 3 eV on Cu)", "program": "dft", "known_error": "It can choose the wrong order, or give one to a crystal that really has none, and on three antiferromagnets of divalent Cu in our tests, r²SCAN with a U made the strongest coupling 1.3 to 1.9 times the measured one. Its competing phases and elements may have used one too. Put on one zero, their energies agreed within 0.13 meV per atom in nine of ten, but about one magnetic run in fifty ended in another state."}, "notes": ["The moments are spins alone, and a site's is that within a sphere whose radius is about 0.4 of its atom's shortest bond.", "A label such as O3 counts that element's sites, in the structure's order.", "In our tests on ten oxides and oxychlorides of divalent Cu, the gap in r²SCAN with a U missed measured ones by 0.4 eV on average, and was from 1.0 too narrow to 0.4 too wide."], "caution": "Some of these results are doubtful; see the notes after them.", "structure": {"cell": {"a": 5.585, "b": 8.295, "c": 13.87, "beta": 111.88}, "sites": [["Sr", "4e", 0.0057, 0.1617, 0.2162], ["Cu", "4e", 0.3183, 0.6397, 0.6181], ["As", "4e", 0.3319, 0.187, 0.0066], ["As", "4e", 0.4053, 0.0293, 0.6574], ["O", "4e", 0.0975, 0.1628, 0.8917], ["O", "4e", 0.1599, 0.0509, 0.6959], ["O", "4e", 0.2779, 0.0961, 0.1059], ["O", "4e", 0.3147, 0.1055, 0.5316], ["O", "4e", 0.3259, 0.6264, 0.7655], ["O", "4e", 0.3593, 0.651, 0.4814], ["O", "4e", 0.4965, 0.1599, 0.3474]], "relaxed_in": "r²SCAN+U (U = 3 eV on Cu)", "starting_structure": "a calculated one from the Materials Project"}, "values": {"magnetic_order": "antiferromagnetic", "kind_of_order_is_decided_in_this_method": true, "net_moment_μB_per_formula_unit": 0.0, "site_moments_μB": {"Cu": [0.73, -0.73], "O3": [0.04, -0.04], "O5": [0.04, -0.04], "O6": [0.06, -0.06], "O7": [0.05, -0.05]}, "list_of_orders": [{"order": "spins opposed in none of the Cu–Cu pairs at 4.48 Å, all at 5.02 Å and all at 5.40 Å", "energy_meV_per_magnetic_atom": -1.2}, {"order": "the ground state's order (spins opposed in all of the Cu–Cu pairs at 4.48 Å, all at 5.02 Å and all at 5.40 Å)", "energy_meV_per_magnetic_atom": -1.2}, {"order": "spins opposed in all of the Cu–Cu pairs at 4.48 Å, none at 5.02 Å and all at 5.40 Å", "energy_meV_per_magnetic_atom": -1.1}, {"order": "spins opposed in none of the Cu–Cu pairs at 4.48 Å, none at 5.02 Å and all at 5.40 Å", "energy_meV_per_magnetic_atom": -1.1}, {"order": "parallel spins", "energy_meV_per_magnetic_atom": 0}]}, "ground_state": {"method": "r²SCAN+U", "program": "dft", "energy_above_hull_meV_per_atom": 0}, "notes_on_the_results": {"notes": ["By their coarse meshes of k-points, the list's energies can be several meV off.", "Spins are opposed in all of the Cu–Cu pairs at 4.48 Å and in all at 5.02 Å. The spins form alternating (001) layers, 3.0 to 3.4 Å apart.", "This is the lowest state found from 14 collinear starts. The list's distances and energies, per Cu, are from rougher runs with fewer k-points, on the structure relaxed from parallel spins. With the full k-points, and relaxed only where that promised a gain, this state lies 1.2 meV per Cu below parallel spins. Relaxing this order promised next to no gain, so its structure is the one to which the parallel start relaxed. The order that is lowest in the list has no final run to set against this one, so the pattern of the opposed spins is in doubt. The list leaves out further states, from −0.7 up.", "The electrons with a U may settle in several states, and this is the lowest that a search found in this cell."]}}